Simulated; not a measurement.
{"material": "amorphous Ti₀.₈Hf₀.₂O₁.₄₅N₀.₃₆ on GaN", "family": "amorphous insulators on GaN and silicon carbide", "design": {"channel": "GaN", "host": "Ti", "guest": "Hf", "share": 0.2, "nitrogen": 0.2}, "what": "one periodic stack of amorphous Ti₀.₈Hf₀.₂O₁.₄₅N₀.₃₆ and GaN(0001), with two interfaces", "formula": "Ga120Hf8Ti32H18N136O65", "method": "Quenched from the melt with the learned potential PET-MAD, and partly relaxed in r²SCAN with the channel's inner planes held. The barriers use this stack's line-up, HSE06 edges for the channel, and dielectric-dependent PBE0 edges for the vibrating glass. The channel is two mirrored halves, whose backs are capped with hydrogen and face each other across a gap.", "check_against_measurements": {"summary": "Barriers for holes were compared with 18 photoemission values from three groups, mostly of simple oxides on GaN. A change of insulator within one group's values was 0.63 eV off, against 1.03 eV for predicting no change, but among the metal oxides alone it was hardly better than predicting no change. Barriers for electrons failed the same check (1.6 eV off, no better than no change), and oxynitrides, the interface's own dipole and the other properties are unchecked.", "properties": {"barrier for holes": {"bar": "missed, with an error in a change of 0.63 eV, where 0.5 was allowed and predicting no change gives 1.03", "least_change_taken_as_resolved": "0.65 eV"}}, "failed": {"barrier for electrons": "an error in a change of 1.63 eV, against a bar of 0.50 and 1.60 for predicting no change"}}, "known_limit": "Against 12 measured cases on GaN and SiC, ten of this method's conduction edges were within about 0.8 eV, as often high as low. MgO's was about 3 eV too low, and that of an oxide of Al and Ti 1.5 eV too high. So a change in the barrier for electrons between insulators was no better than predicting none.", "caveats": ["By our own rule, a cell is partly crystallised if its cations' strongest Bragg peak is over half a perfect crystal's. Glassy ones have 0.15 to 0.4 of it, and some lie between.", "The hybrid's gaps of these glasses can miss those of real films by about 2 eV either way. Silica's is 9.9 eV against a measured 8.9 (Afanas'ev and Stesmans, 2000), and MgO's barriers on GaN are 2.3 eV for holes and 0.1 for electrons, against a measured 1.2 and 2.8 (Supardan and colleagues, 2019)."], "against_photoemission": "This very pair wasn't compared. In the check's TiO₂ on GaN, the insulator's conduction edge over the channel's valence edge is 0.53 eV above one group's measured value, and the barrier for holes is 0.34 eV above one group's measured value. Nitrogen moves the valence edge, and this design may miss by another amount.", "quench_ps": 13.8, "partly_crystallised": false, "strongest_bragg_peak_of_the_cations": 0.234, "barriers_ev": {"electrons": 0.236, "holes": 0.429}, "r2scan_gap_at_one_k_point_ev": 2.179, "largest_force_left_ev_angstrom": 0.061, "structure_from_learned_potential": {"lattice_angstrom": [[9.567, 5.524, 0.0], [-9.567, 5.524, 0.0], [0.0, 0.0, 46.012]], "sites_fractional": [["Ga", 0.9957, 0.5007, 0.6078], ["Ga", 0.1648, 0.8426, 0.6091], ["Ga", 0.9929, 0.0001, 0.6124], ["Ga", 0.1645, 0.3408, 0.6096], ["Ga", 0.3322, 0.6764, 0.6129], ["Ga", 0.3343, 0.1739, 0.6095], ["Ga", 0.4945, 0.5023, 0.6075], ["Ga", 0.6621, 0.8409, 0.6105], ["Ga", 0.4955, 0.0066, 0.6081], ["Ga", 0.6653, 0.3429, 0.6106], ["Ga", 0.8343, 0.6723, 0.6088], ["Ga", 0.8308, 0.1698, 0.6093], ["N", 0.1645, 0.6719, 0.5976], ["N", 0.3305, 0.0071, 0.5941], ["N", 0.1624, 0.17, 0.5983], ["N", 0.3287, 0.5086, 0.5957], ["N", 0.4959, 0.8372, 0.5957], ["N", 0.4993, 0.3378, 0.5947], ["N", 0.665, 0.6731, 0.5975], ["N", 0.8296, 0.0033, 0.596], ["N", 0.6664, 0.1749, 0.5969], ["N", 0.8312, 0.5045, 0.5948], ["N", 0.9976, 0.8398, 0.5956], ["N", 0.997, 0.3343, 0.595], ["Ga", 0.1675, 0.6678, 0.554], ["Ga", 0.333, 0.001, 0.5527], ["Ga", 0.1658, 0.1665, 0.5543], ["Ga", 0.3322, 0.5015, 0.5534], ["Ga", 0.4992, 0.833, 0.5535], ["Ga", 0.5001, 0.3332, 0.5529], ["Ga", 0.6668, 0.668, 0.5538], ["Ga", 0.8331, 0.0002, 0.5536], ["Ga", 0.6669, 0.1681, 0.5537], ["Ga", 0.8325, 0.5001, 0.5529], ["Ga", 0.0, 0.8347, 0.5534], ["Ga", 0.9996, 0.333, 0.5529], ["N", 0.0, 0.5, 0.5394], ["N", 0.1667, 0.8333, 0.5394], ["N", 0.0, 0.0, 0.5394], ["N", 0.1667, 0.3333, 0.5394], ["N", 0.3333, 0.6667, 0.5394], ["N", 0.3333, 0.1667, 0.5394], ["N", 0.5, 0.5, 0.5394], ["N", 0.6667, 0.8333, 0.5394], ["N", 0.5, 0.0, 0.5394], ["N", 0.6667, 0.3333, 0.5394], ["N", 0.8333, 0.6667, 0.5394], ["N", 0.8333, 0.1667, 0.5394], ["Ga", 0.0, 0.5, 0.4969], ["Ga", 0.1667, 0.8333, 0.4969], ["Ga", 0.0, 0.0, 0.4969], ["Ga", 0.1667, 0.3333, 0.4969], ["Ga", 0.3333, 0.6667, 0.4969], ["Ga", 0.3333, 0.1667, 0.4969], ["Ga", 0.5, 0.5, 0.4969], ["Ga", 0.6667, 0.8333, 0.4969], ["Ga", 0.5, 0.0, 0.4969], ["Ga", 0.6667, 0.3333, 0.4969], ["Ga", 0.8333, 0.6667, 0.4969], ["Ga", 0.8333, 0.1667, 0.4969], ["N", 0.1667, 0.6667, 0.483], ["N", 0.3333, 1.0, 0.483], ["N", 0.1667, 0.1667, 0.483], ["N", 0.3333, 0.5, 0.483], ["N", 0.5, 0.8333, 0.483], ["N", 0.5, 0.3333, 0.483], ["N", 0.6667, 0.6667, 0.483], ["N", 0.8333, 1.0, 0.483], ["N", 0.6667, 0.1667, 0.483], ["N", 0.8333, 0.5, 0.483], ["N", 0.0, 0.8333, 0.483], ["N", 1.0, 0.3333, 0.483], ["Ga", 0.1667, 0.6667, 0.4405], ["Ga", 0.3333, 1.0, 0.4405], ["Ga", 0.1667, 0.1667, 0.4405], ["Ga", 0.3333, 0.5, 0.4405], ["Ga", 0.5, 0.8333, 0.4405], ["Ga", 0.5, 0.3333, 0.4405], ["Ga", 0.6667, 0.6667, 0.4405], ["Ga", 0.8333, 1.0, 0.4405], ["Ga", 0.6667, 0.1667, 0.4405], ["Ga", 0.8333, 0.5, 0.4405], ["Ga", 0.0, 0.8333, 0.4405], ["Ga", 1.0, 0.3333, 0.4405], ["N", 0.0, 0.5, 0.4265], ["N", 0.1667, 0.8333, 0.4265], ["N", 0.0, 0.0, 0.4265], ["N", 0.1667, 0.3333, 0.4265], ["N", 0.3333, 0.6667, 0.4265], ["N", 0.3333, 0.1667, 0.4265], ["N", 0.5, 0.5, 0.4265], ["N", 0.6667, 0.8333, 0.4265], ["N", 0.5, 0.0, 0.4265], ["N", 0.6667, 0.3333, 0.4265], ["N", 0.8333, 0.6667, 0.4265], ["N", 0.8333, 0.1667, 0.4265], ["Ga", 0.0, 0.5, 0.384], ["Ga", 0.1667, 0.8333, 0.384], ["Ga", 0.0, 0.0, 0.384], ["Ga", 0.1667, 0.3333, 0.384], ["Ga", 0.3333, 0.6667, 0.384], ["Ga", 0.3333, 0.1667, 0.384], ["Ga", 0.5, 0.5, 0.384], ["Ga", 0.6667, 0.8333, 0.384], ["Ga", 0.5, 0.0, 0.384], ["Ga", 0.6667, 0.3333, 0.384], ["Ga", 0.8333, 0.6667, 0.384], ["Ga", 0.8333, 0.1667, 0.384], ["N", 0.1667, 0.6667, 0.3701], ["N", 0.3333, 1.0, 0.3701], ["N", 0.1667, 0.1667, 0.3701], ["N", 0.3333, 0.5, 0.3701], ["N", 0.5, 0.8333, 0.3701], ["N", 0.5, 0.3333, 0.3701], ["N", 0.6667, 0.6667, 0.3701], ["N", 0.8333, 1.0, 0.3701], ["N", 0.6667, 0.1667, 0.3701], ["N", 0.8333, 0.5, 0.3701], ["N", 0.0, 0.8333, 0.3701], ["N", 1.0, 0.3333, 0.3701], ["H", 0.3333, 1.0, 0.3479], ["H", 0.1667, 0.1667, 0.3479], ["H", 0.3333, 0.5, 0.3479], ["H", 0.5, 0.8333, 0.3479], ["H", 0.6667, 0.6667, 0.3479], ["H", 0.6667, 0.1667, 0.3479], ["H", 0.8333, 0.5, 0.3479], ["H", 0.0, 0.8333, 0.3479], ["H", 1.0, 0.3333, 0.3479], ["Ga", 0.9965, 0.4987, 0.0004], ["Ga", 0.1615, 0.8308, 0.9999], ["Ga", 0.9982, 0.0003, 0.9992], ["Ga", 0.1643, 0.3334, 0.9979], ["Ga", 0.3353, 0.6682, 0.9996], ["Ga", 0.3256, 0.163, 1.0], ["Ga", 0.4991, 0.4985, 0.0027], ["Ga", 0.6678, 0.8303, 0.9993], ["Ga", 0.4967, 0.9976, 0.9977], ["Ga", 0.6648, 0.3282, 0.0017], ["Ga", 0.8281, 0.6612, 0.0024], ["Ga", 0.8281, 0.1627, 0.999], ["N", 0.167, 0.6667, 0.0136], ["N", 0.3302, 0.9973, 0.0133], ["N", 0.1627, 0.1672, 0.014], ["N", 0.3312, 0.5, 0.0137], ["N", 0.5015, 0.8336, 0.0127], ["N", 0.4949, 0.3279, 0.0147], ["N", 0.6645, 0.6662, 0.0153], ["N", 0.8312, 0.9973, 0.0137], ["N", 0.6618, 0.1599, 0.0147], ["N", 0.8307, 0.4955, 0.0151], ["N", 0.9966, 0.8327, 0.0138], ["N", 0.9958, 0.3306, 0.0131], ["Ga", 0.1671, 0.667, 0.0562], ["Ga", 0.3337, 0.9999, 0.0559], ["Ga", 0.1662, 0.167, 0.0561], ["Ga", 0.3324, 0.4998, 0.0562], ["Ga", 0.5007, 0.8339, 0.0557], ["Ga", 0.4992, 0.332, 0.0568], ["Ga", 0.6666, 0.6674, 0.0571], ["Ga", 0.8332, 0.9997, 0.056], ["Ga", 0.6661, 0.165, 0.0564], ["Ga", 0.8332, 0.499, 0.057], ["Ga", 0.0002, 0.8342, 0.0563], ["Ga", 0.9993, 0.3324, 0.0557], ["N", 0.0, 0.5, 0.0704], ["N", 0.1667, 0.8333, 0.0704], ["N", 0.0, 0.0, 0.0704], ["N", 0.1667, 0.3333, 0.0704], ["N", 0.3333, 0.6667, 0.0704], ["N", 0.3333, 0.1667, 0.0704], ["N", 0.5, 0.5, 0.0704], ["N", 0.6667, 0.8333, 0.0704], ["N", 0.5, 0.0, 0.0704], ["N", 0.6667, 0.3333, 0.0704], ["N", 0.8333, 0.6667, 0.0704], ["N", 0.8333, 0.1667, 0.0704], ["Ga", 0.0, 0.5, 0.1129], ["Ga", 0.1667, 0.8333, 0.1129], ["Ga", 0.0, 0.0, 0.1129], ["Ga", 0.1667, 0.3333, 0.1129], ["Ga", 0.3333, 0.6667, 0.1129], ["Ga", 0.3333, 0.1667, 0.1129], ["Ga", 0.5, 0.5, 0.1129], ["Ga", 0.6667, 0.8333, 0.1129], ["Ga", 0.5, 0.0, 0.1129], ["Ga", 0.6667, 0.3333, 0.1129], ["Ga", 0.8333, 0.6667, 0.1129], ["Ga", 0.8333, 0.1667, 0.1129], ["N", 0.1667, 0.6667, 0.1268], ["N", 0.3333, 1.0, 0.1268], ["N", 0.1667, 0.1667, 0.1268], ["N", 0.3333, 0.5, 0.1268], ["N", 0.5, 0.8333, 0.1268], ["N", 0.5, 0.3333, 0.1268], ["N", 0.6667, 0.6667, 0.1268], ["N", 0.8333, 1.0, 0.1268], ["N", 0.6667, 0.1667, 0.1268], ["N", 0.8333, 0.5, 0.1268], ["N", 0.0, 0.8333, 0.1268], ["N", 1.0, 0.3333, 0.1268], ["Ga", 0.1667, 0.6667, 0.1693], ["Ga", 0.3333, 1.0, 0.1693], ["Ga", 0.1667, 0.1667, 0.1693], ["Ga", 0.3333, 0.5, 0.1693], ["Ga", 0.5, 0.8333, 0.1693], ["Ga", 0.5, 0.3333, 0.1693], ["Ga", 0.6667, 0.6667, 0.1693], ["Ga", 0.8333, 1.0, 0.1693], ["Ga", 0.6667, 0.1667, 0.1693], ["Ga", 0.8333, 0.5, 0.1693], ["Ga", 0.0, 0.8333, 0.1693], ["Ga", 1.0, 0.3333, 0.1693], ["N", 0.0, 0.5, 0.1832], ["N", 0.1667, 0.8333, 0.1832], ["N", 0.0, 0.0, 0.1832], ["N", 0.1667, 0.3333, 0.1832], ["N", 0.3333, 0.6667, 0.1832], ["N", 0.3333, 0.1667, 0.1832], ["N", 0.5, 0.5, 0.1832], ["N", 0.6667, 0.8333, 0.1832], ["N", 0.5, 0.0, 0.1832], ["N", 0.6667, 0.3333, 0.1832], ["N", 0.8333, 0.6667, 0.1832], ["N", 0.8333, 0.1667, 0.1832], ["Ga", 0.0, 0.5, 0.2258], ["Ga", 0.1667, 0.8333, 0.2258], ["Ga", 0.0, 0.0, 0.2258], ["Ga", 0.1667, 0.3333, 0.2258], ["Ga", 0.3333, 0.6667, 0.2258], ["Ga", 0.3333, 0.1667, 0.2258], ["Ga", 0.5, 0.5, 0.2258], ["Ga", 0.6667, 0.8333, 0.2258], ["Ga", 0.5, 0.0, 0.2258], ["Ga", 0.6667, 0.3333, 0.2258], ["Ga", 0.8333, 0.6667, 0.2258], ["Ga", 0.8333, 0.1667, 0.2258], ["N", 0.1667, 0.6667, 0.2397], ["N", 0.3333, 1.0, 0.2397], ["N", 0.1667, 0.1667, 0.2397], ["N", 0.3333, 0.5, 0.2397], ["N", 0.5, 0.8333, 0.2397], ["N", 0.5, 0.3333, 0.2397], ["N", 0.6667, 0.6667, 0.2397], ["N", 0.8333, 1.0, 0.2397], ["N", 0.6667, 0.1667, 0.2397], ["N", 0.8333, 0.5, 0.2397], ["N", 0.0, 0.8333, 0.2397], ["N", 1.0, 0.3333, 0.2397], ["H", 0.3333, 1.0, 0.2619], ["H", 0.1667, 0.1667, 0.2619], ["H", 0.3333, 0.5, 0.2619], ["H", 0.5, 0.8333, 0.2619], ["H", 0.6667, 0.6667, 0.2619], ["H", 0.6667, 0.1667, 0.2619], ["H", 0.8333, 0.5, 0.2619], ["H", 0.0, 0.8333, 0.2619], ["H", 1.0, 0.3333, 0.2619], ["Ti", 0.2412, 0.2003, 0.8326], ["Ti", 0.7777, 0.136, 0.8129], ["O", 0.1543, 0.4292, 0.8998], ["N", 0.2711, 0.4769, 0.7686], ["O", 0.7638, 0.8228, 0.7066], ["O", 0.9679, 0.1198, 0.9115], ["O", 0.5298, 0.4922, 0.9634], ["O", 0.6285, 0.0064, 0.7003], ["O", 0.0159, 0.5328, 0.9606], ["O", 0.7372, 0.6184, 0.7557], ["N", 0.3114, 0.1597, 0.9576], ["Ti", 0.6581, 0.6395, 0.9339], ["O", 0.682, 0.9607, 0.7941], ["Ti", 0.3421, 0.4633, 0.7303], ["N", 0.2358, 0.5239, 0.705], ["O", 0.5184, 0.6606, 0.9163], ["Ti", 0.6944, 0.8502, 0.8206], ["O", 0.3648, 0.1882, 0.6498], ["O", 0.4498, 0.4659, 0.646], ["O", 0.4744, 0.1802, 0.9147], ["O", 0.363, 0.9162, 0.8531], ["O", 0.5607, 0.4434, 0.9132], ["Ti", 0.5451, 0.103, 0.721], ["O", 0.1921, 0.0199, 0.7037], ["O", 0.7415, 0.2599, 0.7972], ["Ti", 0.7918, 0.3529, 0.8861], ["O", 0.2851, 0.253, 0.8963], ["Hf", 0.1508, 0.1963, 0.9321], ["Ti", 0.2251, 0.9381, 0.7376], ["N", 0.2052, 0.637, 0.8546], ["Ti", 0.2091, 0.6848, 0.702], ["Ti", 0.3222, 0.0176, 0.6683], ["Ti", 0.3478, 0.772, 0.8322], ["O", 0.1803, 0.3369, 0.8385], ["O", 0.5659, 0.6447, 0.8042], ["Ti", 0.1202, 0.4417, 0.8624], ["O", 0.1998, 0.7498, 0.7405], ["O", 0.5204, 0.7998, 0.844], ["Hf", 0.9859, 0.5867, 0.8353], ["Ti", 0.2072, 0.7954, 0.8827], ["N", 0.395, 0.0822, 0.7499], ["N", 0.4757, 0.9814, 0.9552], ["O", 0.2661, 0.2445, 0.7957], ["O", 0.4207, 0.8439, 0.9006], ["O", 0.1401, 0.6724, 0.914], ["O", 0.6497, 0.8753, 0.6508], ["Hf", 0.5917, 0.9791, 0.8724], ["O", 0.298, 0.3181, 0.6905], ["O", 0.4723, 0.3863, 0.7366], ["N", 0.8364, 0.8012, 0.8075], ["O", 0.6965, 0.1695, 0.8995], ["Ti", 0.4956, 0.8846, 0.6706], ["N", 0.0741, 0.7333, 0.8013], ["Hf", 0.8162, 0.9828, 0.6785], ["O", 0.3488, 0.8899, 0.6981], ["Ti", 0.1272, 0.3574, 0.7982], ["Ti", 0.4621, 0.2944, 0.8876], ["O", 0.4954, 0.187, 0.6947], ["O", 0.6705, 0.3905, 0.6501], ["O", 0.7297, 0.5004, 0.7021], ["Ti", 0.1548, 0.1694, 0.7069], ["O", 0.8653, 0.6663, 0.6484], ["O", 0.5368, 0.3463, 0.7904], ["O", 0.676, 0.8141, 0.958], ["Ti", 0.3082, 0.9931, 0.9408], ["O", 0.6743, 0.9391, 0.9107], ["O", 0.9458, 0.9774, 0.6512], ["N", 0.7897, 0.1293, 0.9584], ["O", 0.9553, 0.5166, 0.7537], ["N", 0.3496, 0.6877, 0.6562], ["N", 0.9324, 0.3977, 0.8587], ["N", 0.6424, 0.2948, 0.9612], ["O", 0.7666, 0.9977, 0.8469], ["O", 0.0429, 0.645, 0.69], ["O", 0.9946, 0.0249, 0.959], ["O", 0.8493, 0.1728, 0.6509], ["Ti", 0.3278, 0.5183, 0.6693], ["O", 0.5077, 0.5518, 0.6947], ["Ti", 0.5026, 0.8034, 0.9305], ["O", 0.9546, 0.4558, 0.6471], ["O", 0.8165, 0.7168, 0.9135], ["Ti", 0.1188, 0.6271, 0.7766], ["Hf", 0.512, 0.3706, 0.6772], ["O", 0.3443, 0.6739, 0.958], ["Ti", 0.6434, 0.1461, 0.9405], ["N", 0.4693, 0.0001, 0.6484], ["Hf", 0.9586, 0.6659, 0.9327], ["Ti", 0.4278, 0.6442, 0.7783], ["Ti", 0.8335, 0.0122, 0.937], ["Ti", 0.6497, 0.654, 0.7227], ["O", 0.1017, 0.9415, 0.7633], ["N", 0.5014, 0.6591, 0.7425], ["O", 0.336, 0.7412, 0.7915], ["Ti", 0.503, 0.3216, 0.9469], ["O", 0.1246, 0.0143, 0.8289], ["O", 0.152, 0.3792, 0.6501], ["O", 0.2086, 0.2386, 0.7419], ["N", 0.0767, 0.489, 0.806], ["O", 0.7802, 0.5169, 0.8192], ["O", 0.6323, 0.1315, 0.8422], ["Ti", 0.9789, 0.32, 0.6714], ["Hf", 0.6244, 0.3041, 0.8243], ["Ti", 0.0339, 0.8811, 0.8005], ["O", 0.8863, 0.3716, 0.6985], ["O", 0.9881, 0.1705, 0.6963], ["Ti", 0.8628, 0.535, 0.6692], ["O", 0.1814, 0.8938, 0.6477], ["N", 0.167, 0.3522, 0.9572], ["Ti", 0.7176, 0.6167, 0.7943], ["O", 0.9569, 0.1979, 0.799], ["O", 0.8184, 0.6433, 0.963], ["O", 0.6843, 0.2499, 0.7393], ["O", 0.224, 0.9449, 0.9057], ["O", 0.0356, 0.7339, 0.8663], ["Hf", 0.1683, 0.5227, 0.9381], ["O", 0.6544, 0.3696, 0.8673], ["Ti", 0.816, 0.4248, 0.7288], ["O", 0.4175, 0.2436, 0.8453], ["O", 0.8553, 0.4811, 0.9135], ["O", 0.149, 0.8424, 0.9592], ["Ti", 0.3947, 0.2534, 0.7639]]}, "structure_after_r2scan": {"lattice_angstrom": [[9.567, 5.524, 0.0], [-9.567, 5.524, 0.0], [0.0, 0.0, 46.012]], "sites_fractional": [["Ga", 0.9978, 0.4987, 0.6077], ["Ga", 0.1668, 0.8409, 0.6092], ["Ga", 0.9954, 0.9989, 0.6121], ["Ga", 0.1661, 0.3391, 0.6103], ["Ga", 0.3342, 0.674, 0.6136], ["Ga", 0.3371, 0.1723, 0.6098], ["Ga", 0.497, 0.5001, 0.6081], ["Ga", 0.665, 0.839, 0.6107], ["Ga", 0.4982, 0.0045, 0.6083], ["Ga", 0.6684, 0.3416, 0.6105], ["Ga", 0.8378, 0.6705, 0.6091], ["Ga", 0.833, 0.1682, 0.6099], ["N", 0.167, 0.6704, 0.5977], ["N", 0.3331, 0.0058, 0.5943], ["N", 0.1654, 0.1694, 0.5984], ["N", 0.331, 0.5066, 0.5962], ["N", 0.4982, 0.8349, 0.596], ["N", 0.5017, 0.3365, 0.5948], ["N", 0.6677, 0.6712, 0.5977], ["N", 0.8315, 0.0021, 0.5961], ["N", 0.669, 0.1734, 0.5969], ["N", 0.834, 0.5031, 0.5946], ["N", 0.0002, 0.8387, 0.5955], ["N", 0.9991, 0.3322, 0.5951], ["Ga", 0.1679, 0.6677, 0.5541], ["Ga", 0.3334, 0.001, 0.5528], ["Ga", 0.1662, 0.1667, 0.5545], ["Ga", 0.3324, 0.5014, 0.5538], ["Ga", 0.4993, 0.8326, 0.5537], ["Ga", 0.5004, 0.3331, 0.553], ["Ga", 0.6672, 0.6678, 0.554], ["Ga", 0.8332, 0.0002, 0.5538], ["Ga", 0.6674, 0.1681, 0.5538], ["Ga", 0.8329, 0.5001, 0.5529], ["Ga", 0.0002, 0.8345, 0.5534], ["Ga", 0.9999, 0.3325, 0.5531], ["N", 0.0, 0.5, 0.5394], ["N", 0.1667, 0.8333, 0.5394], ["N", 0.0, 0.0, 0.5394], ["N", 0.1667, 0.3333, 0.5394], ["N", 0.3333, 0.6667, 0.5394], ["N", 0.3333, 0.1667, 0.5394], ["N", 0.5, 0.5, 0.5394], ["N", 0.6667, 0.8333, 0.5394], ["N", 0.5, 0.0, 0.5394], ["N", 0.6667, 0.3333, 0.5394], ["N", 0.8333, 0.6667, 0.5394], ["N", 0.8333, 0.1667, 0.5394], ["Ga", 0.0, 0.5, 0.4969], ["Ga", 0.1667, 0.8333, 0.4969], ["Ga", 0.0, 0.0, 0.4969], ["Ga", 0.1667, 0.3333, 0.4969], ["Ga", 0.3333, 0.6667, 0.4969], ["Ga", 0.3333, 0.1667, 0.4969], ["Ga", 0.5, 0.5, 0.4969], ["Ga", 0.6667, 0.8333, 0.4969], ["Ga", 0.5, 0.0, 0.4969], ["Ga", 0.6667, 0.3333, 0.4969], ["Ga", 0.8333, 0.6667, 0.4969], ["Ga", 0.8333, 0.1667, 0.4969], ["N", 0.1667, 0.6667, 0.483], ["N", 0.3333, 1.0, 0.483], ["N", 0.1667, 0.1667, 0.483], ["N", 0.3333, 0.5, 0.483], ["N", 0.5, 0.8333, 0.483], ["N", 0.5, 0.3333, 0.483], ["N", 0.6667, 0.6667, 0.483], ["N", 0.8333, 1.0, 0.483], ["N", 0.6667, 0.1667, 0.483], ["N", 0.8333, 0.5, 0.483], ["N", 0.0, 0.8333, 0.483], ["N", 1.0, 0.3333, 0.483], ["Ga", 0.1667, 0.6667, 0.4405], ["Ga", 0.3333, 1.0, 0.4405], ["Ga", 0.1667, 0.1667, 0.4405], ["Ga", 0.3333, 0.5, 0.4405], ["Ga", 0.5, 0.8333, 0.4405], ["Ga", 0.5, 0.3333, 0.4405], ["Ga", 0.6667, 0.6667, 0.4405], ["Ga", 0.8333, 1.0, 0.4405], ["Ga", 0.6667, 0.1667, 0.4405], ["Ga", 0.8333, 0.5, 0.4405], ["Ga", 0.0, 0.8333, 0.4405], ["Ga", 1.0, 0.3333, 0.4405], ["N", 0.0, 0.5, 0.4265], ["N", 0.1667, 0.8333, 0.4265], ["N", 0.0, 0.0, 0.4265], ["N", 0.1667, 0.3333, 0.4265], ["N", 0.3333, 0.6667, 0.4265], ["N", 0.3333, 0.1667, 0.4265], ["N", 0.5, 0.5, 0.4265], ["N", 0.6667, 0.8333, 0.4265], ["N", 0.5, 0.0, 0.4265], ["N", 0.6667, 0.3333, 0.4265], ["N", 0.8333, 0.6667, 0.4265], ["N", 0.8333, 0.1667, 0.4265], ["Ga", 0.0, 0.5, 0.384], ["Ga", 0.1667, 0.8333, 0.384], ["Ga", 0.0, 0.0, 0.384], ["Ga", 0.1667, 0.3333, 0.384], ["Ga", 0.3333, 0.6667, 0.384], ["Ga", 0.3333, 0.1667, 0.384], ["Ga", 0.5, 0.5, 0.384], ["Ga", 0.6667, 0.8333, 0.384], ["Ga", 0.5, 0.0, 0.384], ["Ga", 0.6667, 0.3333, 0.384], ["Ga", 0.8333, 0.6667, 0.384], ["Ga", 0.8333, 0.1667, 0.384], ["N", 0.1667, 0.6667, 0.3701], ["N", 0.3333, 1.0, 0.3701], ["N", 0.1667, 0.1667, 0.3701], ["N", 0.3333, 0.5, 0.3701], ["N", 0.5, 0.8333, 0.3701], ["N", 0.5, 0.3333, 0.3701], ["N", 0.6667, 0.6667, 0.3701], ["N", 0.8333, 1.0, 0.3701], ["N", 0.6667, 0.1667, 0.3701], ["N", 0.8333, 0.5, 0.3701], ["N", 0.0, 0.8333, 0.3701], ["N", 1.0, 0.3333, 0.3701], ["H", 0.3333, 1.0, 0.3479], ["H", 0.1667, 0.1667, 0.3479], ["H", 0.3333, 0.5, 0.3479], ["H", 0.5, 0.8333, 0.3479], ["H", 0.6667, 0.6667, 0.3479], ["H", 0.6667, 0.1667, 0.3479], ["H", 0.8333, 0.5, 0.3479], ["H", 0.0, 0.8333, 0.3479], ["H", 1.0, 0.3333, 0.3479], ["Ga", 0.001, 0.4976, 0.0006], ["Ga", 0.1644, 0.8293, 0.9992], ["Ga", 0.0019, 0.0002, 0.9991], ["Ga", 0.1673, 0.3317, 0.9988], ["Ga", 0.3398, 0.6671, 0.9995], ["Ga", 0.3279, 0.1612, 0.9992], ["Ga", 0.5023, 0.4965, 0.0018], ["Ga", 0.6714, 0.8291, 0.9991], ["Ga", 0.4986, 0.9952, 0.9979], ["Ga", 0.6673, 0.3265, 0.0016], ["Ga", 0.8314, 0.6598, 0.0013], ["Ga", 0.8303, 0.1607, 0.9989], ["N", 0.1712, 0.6663, 0.0134], ["N", 0.3319, 0.9958, 0.0131], ["N", 0.166, 0.1653, 0.014], ["N", 0.3357, 0.4995, 0.0137], ["N", 0.505, 0.8323, 0.0128], ["N", 0.4974, 0.3264, 0.0144], ["N", 0.6678, 0.6641, 0.0146], ["N", 0.8346, 0.9962, 0.0136], ["N", 0.6644, 0.1583, 0.0146], ["N", 0.8342, 0.4949, 0.0147], ["N", 0.9992, 0.8311, 0.0131], ["N", 0.9979, 0.329, 0.0132], ["Ga", 0.1677, 0.6672, 0.0561], ["Ga", 0.3337, 0.9998, 0.0557], ["Ga", 0.1667, 0.1667, 0.0562], ["Ga", 0.3332, 0.4999, 0.0562], ["Ga", 0.501, 0.8338, 0.0557], ["Ga", 0.4991, 0.3318, 0.0566], ["Ga", 0.6669, 0.667, 0.0567], ["Ga", 0.8336, 0.9997, 0.0559], ["Ga", 0.6663, 0.1649, 0.0564], ["Ga", 0.8335, 0.4991, 0.0568], ["Ga", 0.0003, 0.8338, 0.056], ["Ga", 0.9994, 0.3322, 0.0558], ["N", 0.0, 0.5, 0.0704], ["N", 0.1667, 0.8333, 0.0704], ["N", 0.0, 0.0, 0.0704], ["N", 0.1667, 0.3333, 0.0704], ["N", 0.3333, 0.6667, 0.0704], ["N", 0.3333, 0.1667, 0.0704], ["N", 0.5, 0.5, 0.0704], ["N", 0.6667, 0.8333, 0.0704], ["N", 0.5, 0.0, 0.0704], ["N", 0.6667, 0.3333, 0.0704], ["N", 0.8333, 0.6667, 0.0704], ["N", 0.8333, 0.1667, 0.0704], ["Ga", 0.0, 0.5, 0.1129], ["Ga", 0.1667, 0.8333, 0.1129], ["Ga", 0.0, 0.0, 0.1129], ["Ga", 0.1667, 0.3333, 0.1129], ["Ga", 0.3333, 0.6667, 0.1129], ["Ga", 0.3333, 0.1667, 0.1129], ["Ga", 0.5, 0.5, 0.1129], ["Ga", 0.6667, 0.8333, 0.1129], ["Ga", 0.5, 0.0, 0.1129], ["Ga", 0.6667, 0.3333, 0.1129], ["Ga", 0.8333, 0.6667, 0.1129], ["Ga", 0.8333, 0.1667, 0.1129], ["N", 0.1667, 0.6667, 0.1268], ["N", 0.3333, 1.0, 0.1268], ["N", 0.1667, 0.1667, 0.1268], ["N", 0.3333, 0.5, 0.1268], ["N", 0.5, 0.8333, 0.1268], ["N", 0.5, 0.3333, 0.1268], ["N", 0.6667, 0.6667, 0.1268], ["N", 0.8333, 1.0, 0.1268], ["N", 0.6667, 0.1667, 0.1268], ["N", 0.8333, 0.5, 0.1268], ["N", 0.0, 0.8333, 0.1268], ["N", 1.0, 0.3333, 0.1268], ["Ga", 0.1667, 0.6667, 0.1693], ["Ga", 0.3333, 1.0, 0.1693], ["Ga", 0.1667, 0.1667, 0.1693], ["Ga", 0.3333, 0.5, 0.1693], ["Ga", 0.5, 0.8333, 0.1693], ["Ga", 0.5, 0.3333, 0.1693], ["Ga", 0.6667, 0.6667, 0.1693], ["Ga", 0.8333, 1.0, 0.1693], ["Ga", 0.6667, 0.1667, 0.1693], ["Ga", 0.8333, 0.5, 0.1693], ["Ga", 0.0, 0.8333, 0.1693], ["Ga", 1.0, 0.3333, 0.1693], ["N", 0.0, 0.5, 0.1832], ["N", 0.1667, 0.8333, 0.1832], ["N", 0.0, 0.0, 0.1832], ["N", 0.1667, 0.3333, 0.1832], ["N", 0.3333, 0.6667, 0.1832], ["N", 0.3333, 0.1667, 0.1832], ["N", 0.5, 0.5, 0.1832], ["N", 0.6667, 0.8333, 0.1832], ["N", 0.5, 0.0, 0.1832], ["N", 0.6667, 0.3333, 0.1832], ["N", 0.8333, 0.6667, 0.1832], ["N", 0.8333, 0.1667, 0.1832], ["Ga", 0.0, 0.5, 0.2258], ["Ga", 0.1667, 0.8333, 0.2258], ["Ga", 0.0, 0.0, 0.2258], ["Ga", 0.1667, 0.3333, 0.2258], ["Ga", 0.3333, 0.6667, 0.2258], ["Ga", 0.3333, 0.1667, 0.2258], ["Ga", 0.5, 0.5, 0.2258], ["Ga", 0.6667, 0.8333, 0.2258], ["Ga", 0.5, 0.0, 0.2258], ["Ga", 0.6667, 0.3333, 0.2258], ["Ga", 0.8333, 0.6667, 0.2258], ["Ga", 0.8333, 0.1667, 0.2258], ["N", 0.1667, 0.6667, 0.2397], ["N", 0.3333, 1.0, 0.2397], ["N", 0.1667, 0.1667, 0.2397], ["N", 0.3333, 0.5, 0.2397], ["N", 0.5, 0.8333, 0.2397], ["N", 0.5, 0.3333, 0.2397], ["N", 0.6667, 0.6667, 0.2397], ["N", 0.8333, 1.0, 0.2397], ["N", 0.6667, 0.1667, 0.2397], ["N", 0.8333, 0.5, 0.2397], ["N", 0.0, 0.8333, 0.2397], ["N", 1.0, 0.3333, 0.2397], ["H", 0.3333, 1.0, 0.2619], ["H", 0.1667, 0.1667, 0.2619], ["H", 0.3333, 0.5, 0.2619], ["H", 0.5, 0.8333, 0.2619], ["H", 0.6667, 0.6667, 0.2619], ["H", 0.6667, 0.1667, 0.2619], ["H", 0.8333, 0.5, 0.2619], ["H", 0.0, 0.8333, 0.2619], ["H", 1.0, 0.3333, 0.2619], ["Ti", 0.2584, 0.1804, 0.8329], ["Ti", 0.7981, 0.1119, 0.8122], ["O", 0.1748, 0.4091, 0.9022], ["N", 0.3059, 0.4602, 0.7702], ["O", 0.7813, 0.8148, 0.706], ["O", 0.9796, 0.1223, 0.9109], ["O", 0.5368, 0.4862, 0.9625], ["O", 0.6401, 0.0021, 0.7003], ["O", 0.0288, 0.5293, 0.9607], ["O", 0.7647, 0.5814, 0.7534], ["N", 0.3175, 0.1571, 0.9565], ["Ti", 0.6753, 0.6244, 0.9323], ["O", 0.7046, 0.9334, 0.7941], ["Ti", 0.3659, 0.4543, 0.7303], ["N", 0.2561, 0.5232, 0.7063], ["O", 0.531, 0.6465, 0.9161], ["Ti", 0.7208, 0.8281, 0.8213], ["O", 0.3709, 0.1825, 0.6498], ["O", 0.4567, 0.4627, 0.6467], ["O", 0.4882, 0.1716, 0.9147], ["O", 0.3677, 0.8919, 0.8502], ["O", 0.5815, 0.4373, 0.9121], ["Ti", 0.5665, 0.1066, 0.7209], ["O", 0.2065, 0.0163, 0.7037], ["O", 0.7546, 0.231, 0.7962], ["Ti", 0.8102, 0.3333, 0.8858], ["O", 0.3071, 0.2483, 0.8957], ["Hf", 0.1632, 0.2042, 0.9309], ["Ti", 0.2435, 0.9272, 0.7364], ["N", 0.2253, 0.6133, 0.855], ["Ti", 0.2233, 0.6779, 0.7011], ["Ti", 0.3287, 0.0131, 0.6685], ["Ti", 0.3694, 0.7503, 0.8326], ["O", 0.1991, 0.32, 0.8382], ["O", 0.5931, 0.6208, 0.8054], ["Ti", 0.1419, 0.4211, 0.8643], ["O", 0.2232, 0.7422, 0.7402], ["O", 0.5446, 0.7831, 0.8441], ["Hf", 0.0077, 0.5647, 0.8344], ["Ti", 0.2245, 0.7851, 0.8809], ["N", 0.4129, 0.0719, 0.7493], ["N", 0.4809, 0.981, 0.9554], ["O", 0.2826, 0.2195, 0.7959], ["O", 0.4512, 0.8411, 0.8996], ["O", 0.1533, 0.6613, 0.9129], ["O", 0.6555, 0.8687, 0.6512], ["Hf", 0.6242, 0.9633, 0.8729], ["O", 0.3076, 0.3144, 0.6911], ["O", 0.4838, 0.3665, 0.7349], ["N", 0.8593, 0.7779, 0.8052], ["O", 0.7085, 0.1515, 0.9005], ["Ti", 0.5031, 0.8803, 0.6708], ["N", 0.0964, 0.7165, 0.801], ["Hf", 0.8241, 0.9776, 0.6788], ["O", 0.3573, 0.8847, 0.6977], ["Ti", 0.1479, 0.3399, 0.7978], ["Ti", 0.4812, 0.2839, 0.8865], ["O", 0.5084, 0.1817, 0.6941], ["O", 0.6776, 0.3862, 0.6498], ["O", 0.7398, 0.5037, 0.7006], ["Ti", 0.1637, 0.163, 0.7072], ["O", 0.877, 0.6627, 0.6479], ["O", 0.5555, 0.3262, 0.7898], ["O", 0.6853, 0.8139, 0.9581], ["Ti", 0.3175, 0.9893, 0.9399], ["O", 0.7022, 0.9189, 0.9091], ["O", 0.9518, 0.9748, 0.6508], ["N", 0.7948, 0.127, 0.9581], ["O", 0.9779, 0.509, 0.7531], ["N", 0.352, 0.681, 0.657], ["N", 0.9551, 0.378, 0.8587], ["N", 0.6482, 0.294, 0.9611], ["O", 0.7955, 0.9782, 0.8462], ["O", 0.0537, 0.6396, 0.6905], ["O", 0.0057, 0.0278, 0.9588], ["O", 0.8497, 0.1672, 0.6514], ["Ti", 0.3322, 0.5092, 0.6697], ["O", 0.5224, 0.5452, 0.6955], ["Ti", 0.5245, 0.7911, 0.9304], ["O", 0.961, 0.4509, 0.6468], ["O", 0.8323, 0.6981, 0.9113], ["Ti", 0.1446, 0.6178, 0.7759], ["Hf", 0.5224, 0.3646, 0.6774], ["O", 0.3588, 0.6704, 0.9577], ["Ti", 0.6473, 0.1434, 0.9408], ["N", 0.4783, 0.9957, 0.6486], ["Hf", 0.9729, 0.6519, 0.932], ["Ti", 0.459, 0.6288, 0.7796], ["Ti", 0.8488, 0.015, 0.9372], ["Ti", 0.6755, 0.6428, 0.7213], ["O", 0.1222, 0.928, 0.7629], ["N", 0.534, 0.6467, 0.7439], ["O", 0.3596, 0.7209, 0.7917], ["Ti", 0.5078, 0.3166, 0.9461], ["O", 0.1407, 0.9946, 0.8294], ["O", 0.1559, 0.374, 0.6509], ["O", 0.2174, 0.2289, 0.7421], ["N", 0.0978, 0.4722, 0.8038], ["O", 0.8015, 0.4932, 0.8178], ["O", 0.659, 0.1137, 0.8426], ["Ti", 0.9778, 0.3146, 0.6724], ["Hf", 0.6442, 0.2815, 0.8235], ["Ti", 0.0575, 0.8649, 0.8001], ["O", 0.8889, 0.3714, 0.6984], ["O", 0.9955, 0.165, 0.6963], ["Ti", 0.875, 0.5332, 0.6695], ["O", 0.1892, 0.8897, 0.6477], ["N", 0.1763, 0.3498, 0.9584], ["Ti", 0.7414, 0.5928, 0.7929], ["O", 0.9779, 0.1785, 0.799], ["O", 0.827, 0.6365, 0.9617], ["O", 0.6994, 0.2574, 0.7397], ["O", 0.2434, 0.933, 0.9038], ["O", 0.0554, 0.7172, 0.8636], ["Hf", 0.183, 0.5191, 0.9384], ["O", 0.6749, 0.352, 0.8665], ["Ti", 0.8265, 0.4369, 0.7313], ["O", 0.4355, 0.2233, 0.8451], ["O", 0.8726, 0.4625, 0.9131], ["O", 0.157, 0.8367, 0.9581], ["Ti", 0.4115, 0.2398, 0.7639]]}, "definitions": "The barrier for holes is the channel's valence edge less the insulator's, and that for electrons is the insulator's conduction edge less the channel's. By our own rule, the glass's valence edge passes over one filled level for every 20 anions, which in oxides usually puts it 0.2 to 0.7 eV under the highest, and with nitrogen can put it further. Its conduction edge passes over up to as many empty levels that are spread over fewer than ten atoms.", "run_times": ["r²SCAN and HSE06 on the channel's crystal (4 atoms): 11 s on 16 vCPUs (Intel Xeon).", "melt, quench and vibrations of the glass with PET-MAD, 6 runs (110 atoms): 1,026 to 2,282 s each on 4 vCPUs (AMD EPYC, Intel Xeon).", "r²SCAN relaxation of the glass in the DFT code, 6 runs (110 atoms): 289 to 811 s each on 16 vCPUs (AMD EPYC, Intel Xeon).", "levels of the glass in the DFT code, once with HSE06 and twice with dielectric-dependent PBE0, 6 runs (110 atoms): 410 to 953 s each on 16 vCPUs (AMD EPYC).", "melt and quench of the insulator on the channel with PET-MAD, 10 runs (289 atoms): 1,059 to 1,849 s each on 16 vCPUs (AMD EPYC, Intel Xeon).", "r²SCAN relaxation of the stack in the DFT code, 10 runs (379 atoms): 529 to 1,049 s each on 16 vCPUs (AMD EPYC, Intel Xeon)."]}